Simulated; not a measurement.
{"formula": "CeMgSbN", "space_group": "P4/nmm", "property": "relaxed structure and formation energy", "method": {"name": "r²SCAN", "program": "dft", "known_error": "On compounds other than oxides and halides in our tests, it missed measured formation enthalpies by 0.06 eV per atom and volumes by 1.6% on average. Its competing phases and elements may have used any of our builds. Put on one zero, their energies agreed within 0.13 meV per atom in nine of ten, but about one magnetic run in fifty ended in another state."}, "notes": ["A learned potential took the relaxation's first steps, and DFT finished it. No distortion of lower symmetry was looked for, except any that an order of spins or orbitals brings, so the crystal may be unstable against one.", "The values with spin–orbit coupling rest on a further run, with no atom moved. All the others leave it out.", "The hull is built from a list of measured and predicted phases of these elements, in the same method. Most of those were relaxed by a learned potential and then loosely by DFT, which in a few left the potential's cell as it was.", "The formation energy is relative to fcc Ce, hcp Mg, rhombohedral Sb and N₂ molecules.", "Our list of phases has no other structure of this formula, so none was compared.", "Its two gaps alone don't show whether spin–orbit coupling has inverted the bands.", "With spin–orbit coupling a gap in r²SCAN is usually too narrow, unless the bands are inverted, so it needn't be nearer the real one than the gap without."], "caution": "Some of these results are doubtful; see the notes after them.", "values": {"formation_energy_eV_per_atom": -1.128, "energy_above_hull_meV_per_atom": 46, "cohesive_energy_eV_per_atom": 4.38, "band_gap_eV": 0.33, "gap_is_direct": true, "least_direct_gap_eV": 0.33, "density_g_per_cm3": 5.8, "volume_Å3_per_atom": 21.5, "magnetic_order": "none", "formation_energy_with_spin_orbit_eV_per_atom": -1.132, "band_gap_with_spin_orbit_eV": 0.16, "least_direct_gap_with_spin_orbit_eV": 0.16, "dimensions_of_bonding": 3, "is_polar": false, "nearest_neighbours_Å": {"Ce–N": 2.34, "Mg–Sb": 2.83}, "neighbours": {"Ce": "4 N at 2.34 Å, 4 Sb at 3.56 Å and 4 Ce at 3.60 Å [1 more Sb at 3.93 Å]", "Mg": "4 Sb at 2.83 Å and 4 Mg at 2.99 Å", "Sb": "4 Mg at 2.83 Å and 4 Ce at 3.56 Å [1 more Ce at 3.93 Å]", "N": "4 Ce at 2.34 Å"}, "lowest_mixture_of_other_formulas": [{"formula": "Ce2SbN2", "space_group": "I4/mmm", "share_of_atoms": 0.417, "formation_energy_eV_per_atom": -1.498, "structure_is_by_analogy": true}, {"formula": "Mg3SbN", "space_group": "Pm-3m", "share_of_atoms": 0.417, "formation_energy_eV_per_atom": -0.757, "structure_is_from": "the Materials Project"}, {"formula": "CeSb", "space_group": "Fm-3m", "share_of_atoms": 0.167, "formation_energy_eV_per_atom": -1.414, "structure_is_from": "the Materials Project"}], "energy_above_that_mixture_meV_per_atom": 46}, "structure": {"origin_choice": 2, "cell": {"a": 4.228, "c": 9.62}, "sites": [["Ce", "2c", 0.25, 0.25, 0.3962], ["Mg", "2a", 0.75, 0.25, 0], ["Sb", "2c", 0.25, 0.25, 0.805], ["N", "2b", 0.75, 0.25, 0.5]], "relaxed_in": "r²SCAN", "before_relaxation": {"source": "a calculated one, made by putting other elements into a structure from the Materials Project or the Crystallography Open Database and relaxing it with the learned potential PET-OMat", "space_group": "P4/nmm", "origin_choice": 2, "cell": {"a": 4.252, "c": 9.605}, "sites": [["Ce", "2c", 0.25, 0.25, 0.3969], ["Mg", "2a", 0.75, 0.25, 0], ["Sb", "2c", 0.25, 0.25, 0.8012], ["N", "2b", 0.75, 0.25, 0.5]]}}, "notes_on_the_results": {"notes": ["With a gap as narrow as this crystal's, r²SCAN can put the wrong valley lowest, as it does in Ge.", "Through its 4 N, Ce shares edges with 4 Ce, and corners with 4 Ce (Ce–N–Ce 129°). That count leaves out Mg and Sb.", "No moments survive from a start with parallel spins.", "The band gap is direct, at Γ.", "In r²SCAN, a gap as narrow as this crystal's is often half the real one, or less."]}, "run_times": {"relaxation_and_ground_state": ["The learned potential PET-MAD, first guess at the structure, which DFT may not use (8 atoms): 17 s on 4 vCPUs (Intel Xeon).", "r²SCAN single point, 5 runs (8 atoms): from 6 s (72 k-points, light settings) to 9 s (256 k-points) on 4 vCPUs (AMD EPYC), summing to 37 s.", "r²SCAN relaxation (8 atoms, 100 k-points, 6 steps): 14 s on 4 vCPUs (AMD EPYC).", "r²SCAN single point with band energies, 3 runs (8 atoms, 128 k-points): from 8 s (bands at 4 k-points) to 15 s (bands at 91 k-points) on 4 vCPUs (AMD EPYC), summing to 31 s.", "r²SCAN+SOC single point with band energies (8 atoms, 72 k-points, bands at 10 k-points): 16 s on 4 vCPUs (AMD EPYC).", "r²SCAN+SOC single point with band energies (8 atoms, 72 k-points, with a search for the band edges over many further k-points): 11 s on 16 vCPUs (AMD EPYC).", "Together these used 11 vCPU-minutes."]}}